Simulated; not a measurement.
{"formula": "CrPt2Cu", "space_group": "I4/mmm", "property": "electric field gradients and quadrupole couplings", "method": {"name": "r²SCAN", "program": "our DFT code", "known_error": "These runs use our DFT code's usual PAW data, as the ground state did."}, "notes": ["The gradients are for atoms at rest. Vzz is the tensor's principal value of largest size. A coupling is the size of eQVzz/h, for the isotope's tabulated quadrupole moment Q (Stone, IAEA, INDC(NDS)-0833, 2021).", "Spin–orbit coupling is left out, which can move the gradients at and beside Pt. In our tests it moved some heavy elements' by next to nothing, and Bi's in Bi₂Se₃ by over half.", "We haven't compared a gradient at Pt with measurement, so the known error doesn't cover it.", "The remaining notes are on the crystal's structure and ground state.", "r²SCAN can give a metal moments that are too large, or that the real one lacks, and can choose the wrong order."], "caution": "Some of these results are doubtful; see the notes after them.", "values": {"sites": {"Cr": {"Vzz_1e21_V_per_m2": 1.17, "asymmetry": 0.95, "isotope": "53Cr", "quadrupole_coupling_size_MHz": 4.23, "highest_NQR_line_MHz": 2.41}, "Pt": {"Vzz_1e21_V_per_m2": 11.6, "asymmetry": 0.1, "Vzz_axis": "along c"}, "Cu": {"Vzz_1e21_V_per_m2": -2.14, "asymmetry": 0.09, "isotope": "63Cu", "quadrupole_coupling_size_MHz": 11.4, "highest_NQR_line_MHz": 5.71}}}, "structure": {"cell": {"a": 3.891, "c": 7.358}, "sites": [["Cr", "2a", 0, 0, 0], ["Pt", "4d", 0, 0.5, 0.25], ["Cu", "2b", 0, 0, 0.5]], "relaxed_in": "r²SCAN", "starting_structure": "a calculated one from the Alexandria database"}, "ground_state": {"method": "r²SCAN", "program": "our DFT code", "energy_above_hull_meV_per_atom": 0, "magnetic_order": "antiferromagnetic"}, "repeats": [{"of": "a calculation of field gradients", "report": ["Electric field gradients at Pt, by VASP in r²SCAN, for the crystal at rest. Vzz is the tensor's principal value of largest size, in 10²¹ V/m², and η its asymmetry. Every atom is held where it was in our DFT code's calculation of the field gradients.", "Pt: Vzz = +13.1 to +15.6 along c and η = 0.06 to 0.13.", "Vzz at other sites: Cr −0.95 (with η = 0.87, so of unsure sign), Cu −2.10.", "Spin–orbit coupling is left out, which can move the gradients at and beside Pt.", "The number of sites follows from the structure, which the repeat holds, so it isn't checked.", "In our repeats of about 150 crystals, VASP's gradients of over 10²¹ V/m² at Os to Hg differed in size from those of our DFT code by a median 19%, and were the larger four times in five."]}], "notes_on_the_results": {"notes": ["By Löwdin's projections in our DFT code, Pt's d orbitals hold 9.04 electrons, and dxy + dx²−y² − (dxz + dyz)/2 − dz² is −0.08, with z along the axis of Vzz. These counts move charge from anions to cations, so they compare only between sites with like neighbours, and to about 0.03 electron. A positive imbalance makes Vzz more positive, but uneven p orbitals, which aren't counted, often outweigh it.", "The gradient at Pt is what is left of large parts that cancel.", "At Cr and Cu, a coarser mesh of k-points may change the gradient by up to a quarter, or by 0.04 × 10²¹ V/m² where it is small.", "The gradients are those of the magnetic state, whose order, uneven filling of the orbitals or slight distortion can give a site a gradient or an asymmetry that the structure's symmetry forbids. Where it makes a site's atoms differ, the largest is given. Vzz runs from +9.2 to +11.6 at Pt. An NQR line leaves out the hyperfine field of that order, which would split it.", "Where the asymmetry is near 1, Vzz's sign and axis say little."]}, "run_times": {"this_property": ["Our DFT code, r²SCAN single point with electric field gradients (16 atoms, 864 k-points, spin-polarised): 1.9 min on 16 vCPUs (Intel Xeon).", "Our DFT code, r²SCAN single point with electric field gradients on a coarser k-mesh as a check (16 atoms, 540 k-points, spin-polarised): 2.3 min on 16 vCPUs (Intel Xeon).", "Our DFT code, r²SCAN single point (16 atoms, 1,152 k-points, spin-polarised): 2.9 min on 16 vCPUs (AMD EPYC).", "Together these used 1.9 vCPU-hours."]}}